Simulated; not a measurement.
{"formula": "CaMgGeO4", "space_group": "Pnma", "property": "electronic permittivity and Born charges", "method": {"name": "HSE06 perturbation theory, with the ions held, on the structure from r²SCAN", "program": "dft", "known_error": "In our tests of HSE06 on 19 crystals without moments, the electronic permittivity was typically 2% from the measured one, and at worst 35% too low."}, "notes": ["Those differ slightly, which adds to the error of any difference between the runs, and can by itself fail a check.", "The indices and the reflectance, at normal incidence, hold well below the gap and above the vibrations, and the polarisability is by Clausius and Mossotti's relation. A single permittivity is a mean over directions, and the single index and the reflectance follow from the mean electronic permittivity. The principal indices are listed lowest first, and the birefringence is their spread.", "Tensors have x along a and y in the plane of a and b, and a Born tensor is that of the atom at its site's listed position, with a row for each direction of the field. An element's sites are numbered in the structure's order.", "The structure's stability wasn't tested in HSE06.", "The remaining notes are on the crystal's structure and ground state.", "The gap in r²SCAN is typically 20 to 30% too narrow, by our tests."], "caution": "Some of these results are doubtful; see the notes after them.", "structure": {"cell": {"a": 11.241, "b": 6.379, "c": 4.993}, "sites": [["Ca", "4c", 0.2255, 0.25, 0.488], ["Mg", "4a", 0, 0, 0], ["Ge", "4c", 0.42, 0.25, 0.9214], ["O", "4c", 0.0577, 0.25, 0.7559], ["O", "4c", 0.4209, 0.25, 0.2693], ["O", "8d", 0.1474, 0.5319, 0.2645]], "relaxed_in": "r²SCAN", "starting_structure": "a calculated one from the Materials Project"}, "values": {"electronic_permittivity": 2.87, "refractive_index": 1.69, "principal_refractive_indices": [1.676, 1.686, 1.72], "birefringence": 0.044, "reflectance_below_the_gap": 0.066, "electronic_polarisability_Å3_per_formula_unit": 8.21, "electronic_permittivity_tensor": [[2.81, 0, 0], [0, 2.84, 0], [0, 0, 2.96]], "born_charges_e": [{"site": "Ca", "mean": 2.39, "tensor": [[2.73, 0, 0.11], [0, 2.33, 0], [0.01, 0, 2.1]]}, {"site": "Mg", "mean": 2.03, "tensor": [[1.65, -0.35, 0.13], [-0.3, 2.1, -0.18], [-0.03, 0.07, 2.35]]}, {"site": "Ge", "mean": 2.88, "tensor": [[2.62, 0, 0.04], [0, 2.94, 0], [0.03, 0, 3.07]]}, {"site": "O1", "mean": -1.81, "tensor": [[-2.09, 0, -0.08], [0, -1.59, 0], [0.03, 0, -1.75]]}, {"site": "O2", "mean": -1.8, "tensor": [[-1.45, 0, 0.02], [0, -1.55, 0], [0.02, 0, -2.41]]}, {"site": "O3", "mean": -1.84, "tensor": [[-1.73, 0.25, 0.1], [0.27, -2.11, -0.01], [0.07, 0.06, -1.68]]}]}, "ground_state": {"method": "r²SCAN", "program": "dft", "energy_above_hull_meV_per_atom": 0, "magnetic_order": "none"}, "notes_on_the_results": {"notes": ["The field's k-mesh was a little too coarse. So HSE06's response is corrected by two thirds of the change that r²SCAN shows from that mesh to a converged one, since HSE06's electronic permittivity changed by about that share in our tests. Uncorrected, the mean electronic permittivity is 2.86."]}, "run_times": {"this_property": ["HSE06 single point (28 atoms, 8 k-points): 18 s on 16 vCPUs (AMD EPYC).", "HSE06 DFPT permittivity and Born charges with their ground state (28 atoms, 8 k-points): 12 min on 16 vCPUs (AMD EPYC).", "r²SCAN DFPT permittivity and Born charges with their ground state (28 atoms, 8 k-points): 64 s on 16 vCPUs (AMD EPYC).", "r²SCAN DFPT permittivity and Born charges with their ground state (28 atoms, 24 k-points, further k-points of its own for the field's response): 22 s on 16 vCPUs (AMD EPYC).", "Together these used 3.6 vCPU-hours."]}}